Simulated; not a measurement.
{"formula": "Sr2SnO4", "space_group": "Cmce", "property": "barrier to an ion's migration", "of": {"ion": "Sr", "charge": 2, "mechanism": "vacancy", "path": "the easiest"}, "method": {"name": "HSE06 in a supercell, on paths from nudged elastic bands in the learned potential PET-MAD", "program": "The DFT code, with UPET 0.3.1 and ASE 3.30 for the paths", "known_error": "In our tests on 21 barriers of charged defects in insulators, nearly all of them vacancies, HSE06 missed the measured one by 0.16 eV on average and was too low in 17, where r²SCAN missed by 0.13 eV."}, "notes": ["The barrier is the least energy, above the lowest form of one isolated vacancy, at which the hops that were found join into an endless path. The energy to make the vacancy, its binding to other defects, and zero-point motion are left out.", "The supercell has 84 atoms and repeats every 11.6 Å, with the crystal's lattice held. The vacancy is made by removing Sr²⁺, against a uniform background charge, so no polaron goes with it. The lattice is r²SCAN's, and HSE06's own could give another barrier. The potential has no notion of charge, so its own energies may be those of another charge.", "The potential's own values and the size corrections come from structures that the learned potential PET-MAD relaxed and DFT didn't. The potential was trained on r²SCAN, and has no notion of charge.", "Each energy has its own size correction, for the strain between the defect and its periodic copies, which the potential finds in a cell of 252 atoms. The nearest copies lie hardly farther off in the larger cell, so it shows only part of the strain. By a sum over point charges, the charge's interaction with its copies makes the barrier too high by about 0.7 eV divided by the static permittivity, which wasn't calculated.", "HSE06 samples the supercell's whole zone with one special k-point.", "Fixed settings of the search for hops, unless a run says otherwise: BFGS relaxes the defect's forms to 0.015 eV/Å or for 150 steps, whichever comes first. A band starts with 5 to 9 images between its ends, and has springs of 1 eV/Å² and the improved tangent. FIRE moves it to 0.3 eV/Å or for 25 steps, and then, with its top image climbing and looser limits for the others, to 0.04 eV/Å or for 80 steps. A band that passes a resting place is split there. A top image that hasn't settled is then moved on its own, by BFGS. A hop is given up if its ends relax to other places, if over 0.12 eV/Å is left on its top image, or if an atom jumps over 2.2 Å between images. In a larger cell BFGS relaxes each form and saddle to 0.01 eV/Å or for 110 steps, with a saddle kept from moving along its band. Any band still running 120 minutes into the search is stopped, and so is any relaxation at 180 minutes.", "Fixed settings of DFT's correction of a hop: it takes up to 10 quasi-Newton steps, which start from the potential's force constants and move no atom over 0.2 Å. They end once the next is predicted to change the energy by under 0.02 eV, or 0.06 after the last that is allowed, and that change is added. A saddle whose first forces reach 0.15 eV/Å (rms) is also tested by a step off it, if any step is left. HSE06 takes its own such steps after the semilocal functional's, from that one's geometry and force constants wherever it has settled the cell.", "The values leave out spin–orbit coupling.", "The remaining notes are on the crystal's structure and ground state.", "The gap in r²SCAN is typically 20 to 30% too narrow, by our tests."], "caution": "Some of these results are doubtful; see the notes after them.", "structure": {"cell": {"a": 5.719, "b": 12.534, "c": 5.806}, "sites": [["Sr", "8f", 0, 0.1469, 0.4873], ["Sn", "4a", 0, 0, 0], ["O", "8e", 0.25, 0.4834, 0.25], ["O", "8f", 0, 0.1628, 0.0466]], "relaxed_in": "r²SCAN", "starting_structure": "a calculated one from the Materials Project"}, "values": {"barrier_eV": 1.07, "path_crosses_the_crystal": "along a", "hops_calculated_in_DFT": [{"between": "two Sr sites", "length_Å": 3.86, "saddle_above_the_lowest_form_eV": 1.07}, {"between": "two Sr sites", "length_Å": 3.89, "direction": "in the bc plane", "saddle_above_the_lowest_form_eV": 1.11}], "neighbours_of_the_moving_ion": {"at_the_limiting_saddle": "3 O at 2.28 to 2.50 Å, 1 more O at 2.81 Å and 3 Sr at 3.33 to 3.83 Å", "nearest_other_atom_there": "O at 3.39 Å", "nearest_O_there_had_they_not_moved": "1.82 to 2.72 Å", "nearest_O_when_it_is_on_its_lattice_site": "4 at 2.41 to 2.65 Å"}, "size_correction_in_the_barrier_eV": -0.05, "by_the_learned_potential_alone": {"barrier_eV": 1.11, "energies_along_the_limiting_hop_without_size_correction_eV": [0.0, 0.12, 0.4, 0.95, 1.16, 0.99, 0.46, 0.14, 0.01], "limiting_hop_bows_by_Å": 0.5}}, "ground_state": {"method": "r²SCAN", "program": "dft", "energy_above_hull_meV_per_atom": 0, "magnetic_order": "none"}, "notes_on_the_results": {"notes": ["For comparison, r²SCAN by the DFT code puts the limiting saddle 1.16 eV above the same form of the vacancy, with the same correction for the cell's size, where HSE06 has 1.07.", "On the vacancy as r²SCAN had relaxed it, HSE06 found forces of 0.07 eV/Å (rms), and took 1 step, which moved atoms by up to 0.04 Å. On the saddle as r²SCAN had relaxed it, HSE06 found forces of 0.07 eV/Å (rms), and took 1 step, which moved atoms by up to 0.05 Å.", "HSE06's barrier was sought only for the easiest path. In the semilocal functional, the easiest path takes 1.16 eV, and joining hops into one network in all three directions takes 3.33 eV, by a calculation that rests partly on structures which only the potential relaxed.", "In the supercell the potential has 1.16 eV for the saddle that limits its own easiest path, and on the same structures, with no atom moved, a second potential, PET-OMat, has 1.12 eV.", "The search follows a limited number of forms and hops, and can miss a lower path. Of 6 candidate hops, 5 were followed to a saddle."]}, "run_times": {"this_property": ["HSE06 single point, 7 runs: from 9 s (14 atoms, 3×3×3 k-mesh) to 64 s (83 atoms, 1 k-point, charged cell) on 16 vCPUs (AMD EPYC), summing to 6.0 min.", "r²SCAN single point, 7 runs: from 4 s (14 atoms, 3×3×3 k-mesh) to 28 s (83 atoms, 1 k-point, charged cell) on 4 vCPUs (AMD EPYC), summing to 2.6 min.", "The learned potential PET-MAD, relaxations and nudged elastic bands for a vacancy's hops (83 atoms, at least 5 paths, minima and saddles relaxed again with 251 atoms): 4.2 min on 16 vCPUs (Intel Xeon).", "The learned potential PET-MAD, finite-difference Hessian to precondition DFT's steps, 3 runs (83 atoms): 69 to 87 s each on 4 vCPUs (AMD EPYC), summing to 4.0 min.", "Together these used 3.2 vCPU-hours."]}}